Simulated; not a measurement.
{"formula": "Hg3FeO2F6", "space_group": "R-3m", "property": "magnetic ground state among collinear orders", "method": {"name": "r²SCAN+U+rVV10 (U = 2.5 eV on Fe)", "program": "dft", "known_error": "On oxides and halides with a U in our tests, it told rightly whether a magnet has a net moment or is an antiferromagnet in 158 of 184, missed measured ordered moments by 0.3 μB on average, and gave an order to 10 of 11 that really have none. Its competing phases and elements may have used any of our builds. Put on one zero, their energies agreed within 0.13 meV per atom in nine of ten, but about one magnetic run in fifty ended in another state."}, "notes": ["The moments are spins alone, and a site's is that within a sphere whose radius is about 0.4 of its atom's shortest bond.", "The values with spin–orbit coupling rest on a further run, with no atom moved and the spins started along c. All the others leave it out.", "The polarisation is averaged over about 0.1 eV.", "Moments that are too large can reverse the polarisation's sign, as they do in iron."], "caution": "Some of these results are doubtful; see the notes after them.", "values": {"magnetic_order": "ferromagnetic", "kind_of_order_is_decided_in_this_method": true, "net_moment_μB_per_formula_unit": 5.71, "magnetisation_T": 0.41, "site_moments_μB": {"Hg": 0.03, "Fe": 4.05, "O": 0.35, "F": 0.08}, "spin_polarisation_at_fermi_level_percent": 2, "with_spin_orbit": {"sizes_of_spin_moments_μB": {"Fe": 4.05, "O": 0.27}, "net_spin_moment_μB_per_formula_unit": 5.41}, "without_it_on_the_same_k_points": {"sizes_of_spin_moments_μB": {"Fe": 4.05, "O": 0.35}, "net_spin_moment_μB_per_formula_unit": 5.69}, "list_of_orders": [{"order": "parallel spins", "energy_meV_per_magnetic_atom": 0}, {"order": "spins opposed in all of the Fe–Fe pairs at 5.51 Å", "energy_meV_per_magnetic_atom": 5.6}, {"order": "spins opposed in half of the Fe–Fe pairs at 5.51 Å", "energy_meV_per_magnetic_atom": 9.3}, {"order": "spins opposed in 2/3 of the Fe–Fe pairs at 5.51 Å", "energy_meV_per_magnetic_atom": 76}]}, "structure": {"cell": {"a": 7.257, "c": 10.74}, "sites": [["Hg", "9d", 0.5, 0, 0.5], ["Fe", "3b", 0, 0, 0.5], ["O", "6c", 0, 0, 0.163], ["F", "18h", 0.1269, 0.8731, 0.6012]], "relaxed_in": "r²SCAN+U+rVV10 (U = 2.5 eV on Fe)", "starting_structure": "a calculated one, made by putting other elements into a structure from the Materials Project or the Crystallography Open Database and relaxing it with the learned potential PET-OMat"}, "ground_state": {"method": "r²SCAN+U+rVV10", "program": "dft", "energy_above_hull_meV_per_atom": 65}, "notes_on_the_results": {"notes": ["By their coarse meshes of k-points, the list's energies can be several meV off.", "This is the lowest state found from eight collinear starts. The list's distances and energies, per Fe, are from rougher runs with fewer k-points, on the structure relaxed from parallel spins. With the two compared states relaxed and with the full k-points, the best other state lies 5.9 meV per Fe higher. The list leaves out further states, from +114 up.", "The electrons with a U may settle in several states, and this is the lowest that a search found in this cell.", "The ground state's Fermi level lies about 0.5 eV below a gap of about 1.2 eV, with 1 hole between them for every 12 atoms. It isn't a half-metal: the majority spin has a gap of 1.62 eV, but the Fermi level lies 0.07 eV below it.", "The crystal comes out as a metal with its U, which suits insulators: a U favours moments, and an order of charges or orbitals that would open a gap can be missed."]}}